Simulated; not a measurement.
{"film": "amorphous In–Zn oxide (In:Zn = 2:1)", "defect": "an oxygen vacancy", "method": "Plane-wave PAW DFT in VASP 6.6.1, with the potentials In_d, Ga_d_GW, Zn, O and H, at 450 eV, in a periodic amorphous cell of about 72 metal atoms, made self-consistent at the one k-point (¼, ¼, ¼). Each run begins with a rough one in PBEsol, which in a charged cell gives a BRMIX warning, as it starts from neutral atoms. Every run is a single point at a structure that r²SCAN relaxed in our DFT code, in a cell that a learned potential had quenched. A defect's structure is a minimum from a search about one site. It needn't be the lowest there, nor its charge the stable one. The cell has one defect for about 100 O, and a uniform background cancels any charge. Its O are matched to the perfect film's by the least movement, which also names any vacant site, and a distance from the defect is from the nearest of that site and its H. r²SCAN and LAK are meta-GGAs, and HSE06 is a screened hybrid. A shift is a core electron's binding energy, as XPS sees it, less its element's mean in the perfect cell. An initial-state shift has no hole, and is that of the depth of r²SCAN's 1s level, for the metals too. A shift with the hole comes from the cost in total energy of taking an electron from one atom's O 1s, In 3d, Ga 2p or Zn 2p shell and out of the cell, while the valence electrons relax, without spin, and the atoms and the other core electrons are held. That cost less the 1s level's depth is set against its mean over eight O, or two atoms of that metal, drawn at random from the perfect cell, and the difference is added to the initial-state shift. A defect's cell is aligned with the perfect one on the levels of the half of the atoms that lie furthest from the defect. The atoms described are any hydroxyl's O, the nearest metal to any H on metal and, where electrons are trapped, the nearby metal or pair of metals whose spheres gain most s electrons in r²SCAN. Beside an H, those must also match the metals that hold the electrons in our DFT code. If that leaves no O or no metal, the most changed one is added, which is that within 4 Å whose 1s level the defect moves most, up or down. In, Ga and Zn count as bonded to O within 2.65, 2.35 and 2.5 Å, and to H within 2.45, 2.2 and 2.25, and H to O within 1.3.", "film's_making": "The film is modelled by 8 cubic, periodic and stoichiometric cells of 168 atoms, with no surface and no hydrogen of their own. A learned potential cooled each from a melt, at 30 K/ps from 1,900 to 700 K, at no pressure. Most compositions were cooled more slowly, but those like this one then tend to crystallise. r²SCAN relaxed the cells to zero pressure, though a cube keeps a shear stress of about 1 GPa, and aged them: it put a vacancy (neutral, and +2) or a proton at each O, or a hydride beside each metal atom, relaxed, undid that and relaxed again, and kept any form that was over 0.04 eV lower with no O–O or metal–metal bond. A wider search can still find lower ones. A sputtered or ALD film isn't made so, and its structure may differ.", "known_errors": "An initial-state shift can have the wrong sign beside a defect: in our first 450 or so defects, r²SCAN's hole added 0.4 to 1.0 eV at a hydroxyl, and took 0.3 to 1.0 eV from a metal with trapped electrons, 0.2 ± 0.1 from a hydride's metal and 0.1 ± 0.2 from an O beside a vacancy. Beside a charged defect that was alone, with no free carriers, the shifts would be roughly 0.2 eV higher for each positive charge and lower for each negative one, which can be 100% of them, and that isn't added. The few drawn atoms leave the zero of the shifts with a hole unsure by about 0.04 eV, or 8% of a shift of 0.5 eV. In five defects' cells, a cutoff of 600 eV or four k-points moved r²SCAN's shifts by at most 0.01 eV, or 2% of their mean size. Between gases, such shifts were within about 5% of those of PySCF with all electrons, though each metal had only two or three gases. No larger cell was tried, and no second code has repeated a film.", "lab_check": "Against hydroxyls' measured O 1s shifts in eight crystalline hydroxides and oxyhydroxides, r²SCAN's were 14% (0.16 eV) off on average, mostly too small, which passes our bar of 25%. LAK's and HSE06's were 12% off. In amorphous InGaZnO₄, ZnGa₂O₄ and ZnAl₂O₄, seven separations of O 1s from a metal's line, less the same in that metal's own oxide, were 92% (0.23 eV) off in r²SCAN, which misses that bar, though the sources themselves scatter by 0.1 to 0.3 eV. The shifts of metal–metal bonds in GaSe and InSe had the right sign and were 33% too small, but are too few for a test. No shift at a vacancy or a hydride was checked.", "series": "XPS shifts: oxygen vacancies in amorphous In–Zn oxide (In:Zn = 2:1)", "cell": {"name": "cell 8, site 73", "atoms_with_no_defect": "In48 Zn24 O96", "side_Å": 13.08, "film's_density_g/cm³": 6.48}, "charge": "0", "metals_about_the_vacant_site_in_the_perfect_film": "InZn3", "atoms_within_4_Å_of_the_defect_or_described_below,_by_their_numbers_in_this_cell,_xyz_in_Å": "the vacant site: 0.00 0.00 0.00; O 139: -0.17 -0.30 -1.76; Zn 58: 0.55 1.47 -1.09; In 28: 0.84 -1.92 -0.72; Zn 64: -0.08 -1.36 1.82; Zn 55: -2.07 -0.27 -1.07; O 148: 0.92 2.43 0.64; O 134: 1.00 0.05 2.72; O 114: -3.03 0.57 0.49; O 106: 2.00 1.02 -2.40; In 34: 2.34 1.41 1.86; O 126: -1.79 -1.07 2.70; O 107: -2.43 1.45 -2.06; O 113: 3.52 0.53 0.33; Zn 62: -2.56 0.73 2.43; Zn 61: 3.29 -0.10 -1.49; O 99: 0.17 3.17 -1.91; O 132: -2.59 -2.04 -1.77; O 108: 2.81 -1.91 -1.71; In 41: 0.70 0.10 -3.79; Zn 54: -3.04 2.42 -0.42; In 45: -0.60 3.50 1.81", "about_this_form": ["In r²SCAN this form's highest filled level lies 0.3 to 0.7 eV under the conduction edge. ", "The film doesn't go back once this defect is undone, so its changes include a lasting rearrangement."], "atoms": [{"line": "O 1s of atom 132", "is": "the most changed O within 4 Å", "neighbours_(and_how_many_O_each_metal_has)": "Zn at 1.97 Å (4 O), In at 2.02 Å (5 O), Zn at 2.04 Å (5 O)", "from_the_defect_Å": 3.74, "in_the_perfect_film": "Zn at 1.96 Å (5 O), In at 2.12 Å (6 O), In at 2.17 Å (6 O), In at 2.42 Å (6 O)", "moved_from_there_Å": 1.04, "initial-state_shift_in_r²SCAN_eV": -0.04, "of_which_the_change_from_the_perfect_film_eV": 0.36, "shift_with_the_hole_eV": {"r²SCAN": -0.17, "LAK": -0.16, "HSE06": -0.19}}, {"line": "In 3d of atom 28", "is": "a metal with a share of the trapped electrons", "neighbours": "O at 2.18, 2.18 and 2.21 Å; nearest metal Zn at 2.76 Å", "from_the_defect_Å": 2.22, "in_the_perfect_film": "O at 2.05, 2.15, 2.15, 2.15 and 2.27 Å; nearest metal Zn at 3.06 Å", "moved_from_there_Å": 0.37, "s_electrons_gained_in_r²SCAN": 0.2, "initial-state_shift_in_r²SCAN_eV": 0.53, "of_which_the_change_from_the_perfect_film_eV": 0.41, "shift_with_the_hole_eV": {"r²SCAN": -0.03, "LAK": -0.05, "HSE06": -0.07}}], "other_atoms_within_4_Å": {"columns": "the atom (and its neighbours), its distance from the defect in Å, its initial-state shift in r²SCAN, and the change in that from the perfect film, in eV", "rows": ["O 139 (In2Zn2, was In3Zn) 1.80 0.39 0.16", "Zn 58 (4 O) 1.91 0.40 0.26", "Zn 64 (3 O, was 4 O) 2.27 0.21 0.76", "Zn 55 (4 O) 2.35 0.36 -0.05", "O 148 (In3Zn) 2.68 0.37 0.16", "O 134 (In2Zn2) 2.90 -0.30 -0.25", "O 114 (InZn3) 3.13 0.11 0.06", "O 106 (In2Zn2) 3.29 -0.01 -0.18", "In 34 (6 O) 3.31 -0.32 -0.15", "O 126 (Zn4) 3.41 -0.22 -0.11", "O 107 (In2Zn2) 3.50 -0.27 -0.11", "O 113 (In3Zn) 3.57 0.01 -0.14", "Zn 62 (4 O) 3.61 0.09 -0.06", "Zn 61 (4 O) 3.61 0.01 -0.07", "O 99 (In2Zn) 3.71 -0.77 -0.12", "O 108 (In3Zn) 3.80 0.40 -0.06", "In 41 (6 O) 3.86 0.48 0.12", "Zn 54 (5 O) 3.91 0.02 0.01", "In 45 (6 O) 3.99 0.07 0.06"]}, "initial-state_shifts_in_r²SCAN_of_the_cell's_95_O": {"mean_change_from_the_perfect_film_of_the_11_within_4_Å_eV": -0.02, "greatest_eV": {"here": 0.83, "at_the_same_sites_in_the_perfect_film": 0.82}, "number_over_+0.8_eV": {"here": 2, "at_the_same_sites_in_the_perfect_film": 1}}, "mean_seconds_for_one_hole_on_16_vCPUs,_with_the_last_two_starting_from_r²SCAN's_orbitals": {"the start in PBEsol": 248, "r²SCAN": 500, "LAK": 546, "HSE06": 2098}, "run_times": ["r²SCAN ground state, with core levels and field gradients, in VASP, 2 runs (167 to 168 atoms): 753 to 813 s each on 16 vCPUs (AMD EPYC).", "single points with a core hole in r²SCAN, then LAK, then HSE06, in VASP, 2 runs (167 atoms): 3,112 to 3,673 s each on 16 vCPUs (AMD EPYC, Intel Xeon).", "LAK ground state, with core levels and field gradients, in VASP (167 atoms): 925 s on 16 vCPUs (Intel Xeon).", "HSE06 ground state, with core levels and field gradients, in VASP (167 atoms): 1,832 s on 16 vCPUs (Intel Xeon)."]}